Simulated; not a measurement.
{"formula": "HfAl", "space_group": "Cmcm", "property": "electric field gradients and quadrupole couplings", "method": {"name": "r²SCAN", "program": "dft", "known_error": "In our tests on 74 crystals, 83 quadrupole couplings of various elements lay typically 10% from the measured ones, and within 25% four times in five, though small ones can be far off."}, "notes": ["The gradients are for atoms at rest. Vzz is the tensor's principal value of largest size. A coupling is the size of eQVzz/h, for the isotope's tabulated quadrupole moment Q (Stone, IAEA, INDC(NDS)-0833, 2021).", "Spin–orbit coupling is left out, which can move the gradients at and beside Hf. In our tests it moved some heavy elements' by next to nothing, and Bi's in Bi₂Se₃ by over half.", "The remaining notes are on the crystal's structure and ground state.", "A crystal with this formula and space group has been made, but this one began from another, predicted structure, and needn't have the same arrangement of atoms."], "caution": "Some of these results are doubtful; see the notes after them.", "structure": {"cell": {"a": 3.25, "b": 10.818, "c": 4.272}, "sites": [["Hf", "4c", 0, 0.1627, 0.25], ["Al", "4c", 0, 0.4298, 0.25]], "relaxed_in": "r²SCAN", "starting_structure": "a guess, made by putting other elements into a known structure and scaling its cell"}, "values": {"sites": {"Hf": {"Vzz_1e21_V_per_m2": -22.4, "asymmetry": 0.45, "isotope": "177Hf", "quadrupole_coupling_size_MHz": 1829, "highest_NQR_line_MHz": 384}, "Al": {"Vzz_1e21_V_per_m2": 2.05, "asymmetry": 0.26, "Vzz_axis": "along a", "isotope": "27Al", "quadrupole_coupling_size_MHz": 7.26, "highest_NQR_line_MHz": 2.15}}}, "ground_state": {"method": "r²SCAN", "program": "dft", "energy_above_hull_meV_per_atom": 20, "magnetic_order": "none"}, "notes_on_the_results": {"notes": ["By Löwdin's projections, Al's p orbital along the axis of Vzz holds 0.75 electrons, and the two across it 0.83 each on average. These counts move charge from anions to cations, so they compare only between sites with like neighbours, and to about 0.03 electron. In our tests an imbalance of under 0.2 electron followed the gradient poorly.", "At Hf, a coarser mesh of k-points may change the gradient by up to a quarter, or by 0.04 × 10²¹ V/m² where it is small.", "The remaining notes are on the crystal's structure and ground state.", "The crystal's relaxation moved far from the starting structure.", "Learned potentials relaxed some other structures of this formula and put them higher, and DFT didn't calculate them, so one may still be lower."]}, "run_times": {"this_property": ["r²SCAN single point with electric field gradients, 2 runs (4 atoms): 11 s (5,400 k-points) and 25 s (13,824 k-points) on 16 vCPUs (AMD EPYC).", "r²SCAN single point (4 atoms, 2,880 k-points): 34 s on 4 vCPUs (AMD EPYC).", "Together these used 12 vCPU-minutes."]}}